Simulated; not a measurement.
{"formula": "Ba3(BO3)As", "space_group": "P6_3/mmc", "property": "point defect", "of": {"defect": "C on As's site"}, "method": {"name": "HSE06 supercell at one k-point, with the atoms held where r²SCAN left them after a search in PBEsol, and corrected for its size", "program": "VASP 6.6.1, with our DFT code for the band gap and the permittivities, and pydefect 0.10.1 for the correction", "known_error": "Only two deep acceptors' levels were checked, which were 0.06 and 0.13 eV deeper than measured."}, "notes": ["Charges from +3 to −1 were calculated, in a supercell of 48 atoms whose images lie 9.6 Å apart. There, at one mean-value k-point, away from Γ, VASP relaxed 14 defect structures with PBEsol, and then, with r²SCAN, the best at each charge that the defect held. A relaxation stops, often at its first step in the second functional, once it is predicted to gain under 4 meV more in the first or 8 meV in the second, and that gain is counted. One that runs out of steps may have up to 50 meV left. The size correction (after Kumagai and Oba) uses a static permittivity of 13.6 to 15.2 by axis.", "Each charge's spin was chosen in PBEsol, at a k-point that splits degenerate levels, so a higher one may be the true one. Only the nearest neighbours are listed, so longer bonds may be left out.", "The remaining notes are on the crystal's structure and ground state.", "The gap in r²SCAN is typically 20 to 30% too narrow, by our tests."], "caution": "Some of these results are doubtful; see the notes after them.", "values": {"host_band_gap_eV": 2.29, "stable_charges": [2, 1, 0, -1], "transition_levels": [{"charges": "+2/+1", "above_valence_band_eV": 0.15, "below_conduction_band_eV": 2.14}, {"charges": "+1/0", "above_valence_band_eV": 0.81, "below_conduction_band_eV": 1.48}, {"charges": "0/-1", "above_valence_band_eV": 1.35, "below_conduction_band_eV": 0.95}]}, "structure": {"cell": {"a": 5.534, "c": 13.914}, "sites": [["Ba", "2b", 0, 0, 0.25], ["Ba", "4f", "1/3", "2/3", 0.6021], ["B", "2c", "1/3", "2/3", 0.25], ["As", "2a", 0, 0, 0], ["O", "6h", 0.4782, 0.9564, 0.25]], "relaxed_in": "r²SCAN", "starting_structure": "a measured one from the Crystallography Open Database"}, "ground_state": {"method": "r²SCAN", "program": "our DFT code", "energy_above_hull_meV_per_atom": 0, "magnetic_order": "none"}, "notes_on_the_results": {"notes": ["VASP then ran HSE06 on five of the defect's structures and on the perfect cell, with the atoms held. Those are the states that were stable in r²SCAN or might become so, and the hybrid hasn't tested any other charge. The valence-band top is the perfect cell's highest level, moved by r²SCAN's step from its k-point to the true top, and the gap of 2.3 eV is HSE06's by our DFT code.", "As the Fermi level rises through the gap, the defect's charge goes from +2 to +1, then 0, then −1. (+2/+1) lies 0.15 eV above the valence-band top and 2.14 eV below the conduction-band bottom. (+1/0) lies 0.81 eV above the valence-band top and 1.48 eV below the conduction-band bottom. (0/−1) lies 1.35 eV above the valence-band top and 0.95 eV below the conduction-band bottom.", "Counting from the valence-band top, the study from r²SCAN's energies, in the same gap, has (+2/+1) at 0.13 eV; (+1/0) at 0.73 eV; (0/−1) at 1.35 eV.", "At a charge of −1, it has 8 Ba at 2.96 to 3.68 Å, where As had 8 Ba at 3.49 Å. At a charge of 0, with one unpaired electron and 77% of the atoms' spin on one C, it has 6 Ba at 2.86 to 3.52 Å, where As had 8 Ba at 3.49 Å (of which 2 Ba are now 3.76 to 3.80 Å away), and lies 0.3 Å off the site. At a charge of +1, with two unpaired electrons and 86% of the atoms' spin on one C, it has 6 Ba at 3.14 to 3.82 Å, where As had 8 Ba at 3.49 Å (of which 2 Ba are now 3.86 to 3.92 Å away), and lies 0.5 Å off the site. At a charge of +2, with three unpaired electrons and 90% of the atoms' spin on one C, it has 8 Ba at 3.53 to 3.69 Å, where As had 8 Ba at 3.49 Å.", "That near the valence-band top, and at so high a charge, (+2/+1) may not lie in the gap at all, given the error of the correction for the cell's size."]}, "run_times": {"this_property": ["Our DFT code, r²SCAN single point (16 atoms, 32 k-points): 8 s on 4 vCPUs (AMD EPYC).", "Our DFT code, HSE06 single point with band energies (16 atoms, 32 k-points, bands at 1 k-point): 52 s on 16 vCPUs (AMD EPYC).", "Our DFT code, r²SCAN single point with band energies (16 atoms, 81 k-points, bands at 4 k-points): 14 s on 4 vCPUs (AMD EPYC).", "Our DFT code, r²SCAN DFPT Γ-point phonons, permittivity and Born charges with their ground state (16 atoms, 50 k-points, further k-points of its own for the field's response): 59 s on 16 vCPUs (AMD EPYC).", "pydefect, finite-size charge corrections, 25 runs: 2 to 3 s each on 4 vCPUs, summing to 57 s.", "Its runs, timed or not, include those on the perfect crystal, and the semilocal search for the defect's structures."]}}